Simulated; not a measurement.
{"formula": "Gd2C2BrCl", "space_group": "Cm", "property": "relaxed structure and formation energy", "method": {"name": "r²SCAN+rVV10", "program": "dft", "known_error": "On layered crystals in our tests, it missed measured formation enthalpies by 0.08 eV per atom and volumes by 1.9% on average. Its competing phases and elements may have used any of our builds. Put on one zero, their energies agreed within 0.13 meV per atom in nine of ten, but about one magnetic run in fifty ended in another state."}, "notes": ["A learned potential took the relaxation's first steps, and DFT finished it. No distortion of lower symmetry was looked for, except any that an order of spins or orbitals brings, so the crystal may be unstable against one.", "The hull is built from a list of measured and predicted phases of these elements, in the same method. Most of those were relaxed by a learned potential and then loosely by DFT, which in a few left the potential's cell as it was.", "The states at the Fermi level are averaged over about 0.1 eV.", "A label such as Gd1 counts that element's sites, in the structure's order.", "Our list of phases has no other structure of this formula, so none was compared.", "Without a U, r²SCAN+rVV10 can turn an insulating oxide or halide with moments into a metal."], "caution": "Some of these results are doubtful; see the notes after them.", "values": {"formation_energy_eV_per_atom": -1.384, "energy_above_hull_meV_per_atom": 1, "cohesive_energy_eV_per_atom": 5.85, "band_gap_eV": 0.0, "states_at_fermi_level_per_eV_per_atom": 0.26, "unenhanced_sommerfeld_coefficient_mJ_per_K2_per_mol_of_atoms": 0.62, "density_g_per_cm3": 5.92, "volume_Å3_per_atom": 21.23, "magnetic_order": "antiferromagnetic", "kind_of_order_is_decided_in_this_method": true, "net_moment_μB_per_formula_unit": 0.0, "dimensions_of_bonding": 2, "is_polar": true, "nearest_neighbours_Å": {"C–C": 1.33, "Gd–C": 2.35, "Gd–Cl": 2.77, "Gd–Br": 2.9}, "neighbours": {"Gd1": "5 C (1 at 2.35, 2 at 2.62 and 2 at 2.69 Å) and 3 Br (2 at 2.90 and 1 at 3.04 Å)", "Gd2": "5 C (1 at 2.35, 2 at 2.63 and 2 at 2.69 Å) and 3 Cl (2 at 2.77 and 1 at 2.93 Å)", "C1": "1 C at 1.33 Å and 5 Gd (1 at 2.35, 2 at 2.63 and 2 at 2.69 Å)", "C2": "1 C at 1.33 Å and 5 Gd (1 at 2.35, 2 at 2.62 and 2 at 2.69 Å)", "Br": "3 Gd (2 at 2.90 and 1 at 3.04 Å)", "Cl": "3 Gd (2 at 2.77 and 1 at 2.93 Å)"}, "shortest_distances_of_other_pairs_Å": {"Gd–Gd": 3.46}, "lowest_mixture_of_other_formulas": [{"formula": "GdCBr", "space_group": "C2/m", "share_of_atoms": 0.5, "formation_energy_eV_per_atom": -1.268, "structure_is_from": "the Materials Project"}, {"formula": "GdCCl", "space_group": "C2/m", "share_of_atoms": 0.5, "formation_energy_eV_per_atom": -1.501, "structure_is_by_analogy": true}], "energy_above_that_mixture_meV_per_atom": 1}, "structure": {"cell": {"a": 6.969, "b": 3.808, "c": 9.633, "beta": 94.96}, "sites": [["Gd", "2a", 0, 0, 0], ["Gd", "2a", 0.2881, 0, 0.3107], ["C", "2a", 0.5701, 0, 0.1944], ["C", "2a", 0.7177, 0, 0.1161], ["Br", "2a", 0.3179, 0, 0.8032], ["Cl", "2a", 0.9648, 0, 0.4864]], "relaxed_in": "r²SCAN+rVV10", "before_relaxation": {"source": "a calculated one from the Open Quantum Materials Database", "space_group": "Cm", "cell": {"a": 7.042, "b": 3.803, "c": 10.223, "beta": 95.63}, "sites": [["Gd", "2a", 0, 0, 0], ["Gd", "2a", 0.2945, 0, 0.292], ["C", "2a", 0.5736, 0, 0.1827], ["C", "2a", 0.7199, 0, 0.1093], ["Br", "2a", 0.316, 0, 0.8127], ["Cl", "2a", 0.9708, 0, 0.4594]]}}, "notes_on_the_results": {"notes": ["Through its 5 C and 3 Br, Gd1 shares faces with 3 Gd, and edges with 8 Gd. Through its 5 C and 3 Cl, Gd2 shares faces with 3 Gd, and edges with 8 Gd.", "The strongest bonds, judged by their lengths, form layers, and the shortest contact between those is Br–Cl at 3.75 Å.", "The formation energy is relative to ferromagnetic hcp Gd, graphite, solid Br₂ and Cl₂ molecules.", "It has no gap, as the valence and conduction bands overlap, by at least 0.50 eV.", "r²SCAN+rVV10 can choose the wrong magnetic order in a metal."]}, "run_times": {"relaxation_and_ground_state": ["The learned potential PET-OMat, first guess at the structure, which DFT may not use (6 atoms): 8 s on 4 vCPUs (AMD EPYC).", "r²SCAN+rVV10 single point (6 atoms, 72 k-points, spin-polarised): 14 s on 4 vCPUs (Intel Xeon).", "r²SCAN+rVV10 single point, 13 runs (spin-polarised, light settings): from 9 s (6 atoms, 360 k-points) to 33 s (12 atoms, 192 k-points) on 16 vCPUs, summing to 3.5 min.", "r²SCAN+rVV10 relaxation, 8 runs (spin-polarised): from 27 s (6 atoms, 300 k-points, 6 steps) to 85 s (12 atoms, 392 k-points, 4 steps) on 16 vCPUs, summing to 7.2 min.", "r²SCAN+rVV10 single point with band energies, 2 runs (12 atoms, 392 k-points, spin-polarised): 29 s (bands at 16 k-points) and 66 s (bands at 254 k-points) on 16 vCPUs (AMD EPYC).", "Together these used 3.3 vCPU-hours."]}}